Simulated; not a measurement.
{"formula": "CuGa3P2Se2", "space_group": "P-4m2", "property": "lattice thermal conductivity", "of": {"temperature_K": 600}, "method": {"name": "the phonons' Boltzmann equation with three-phonon, four-phonon and isotope scattering, and wave-like tunnelling between branches, on forces from r²SCAN", "program": "The DFT code, phono3py 4.13 and FourPhonon 1.3, with our own scripts for the force constants", "known_error": "In our test of r²SCAN near 300 K on 44 crystals that are bonded in three dimensions, it lay typically 13% above single crystals' measured values and 50% above polycrystals', and one in ten was off by a factor of 2."}, "notes": ["The crystal is taken as perfectly ordered, and any mixing of its elements on one kind of site, as in a solid solution, would usually lower the conductivity, and greatly if their masses differ widely.", "The conductivity is a mean over directions, for the perfect lattice as it is at 0 K, whether or not that survives to this temperature.", "The force constants were fitted to the forces in 140 randomly displaced supercells, with Born charges found by perturbation theory with r²SCAN.", "The strongest bonds set the cubic forces' share, which says little of a loosely held atom.", "The carriers' medians are weighted by the heat that each mode carries, and that of the free path needn't be the product of the other two. These medians follow whichever modes still carry the heat, so more scattering can raise them.", "Branches are counted from the lowest at each wavevector.", "The phonons' mesh has 1,445 wavevectors, and a listed mode's share of the heat is that of all its equivalent wavevectors together. The modes nearest Γ also stand for the longer waves that the mesh misses, so their shares, and those of the lowest frequencies, depend on the mesh. The four-phonon rates are sampled at random, so the lifetime and share of a mode that is scattered mostly that way can be far off.", "Tunnelling between branches is in the conductivity, and is left out of the shares of the heat and of the medians.", "The grains' walls are taken to scatter every phonon. The values by axis within one grain have the bulk crystal's tunnelling.", "An element's sites are numbered in the order in which the structure lists them.", "Wavevectors q are in the reciprocal axes of the conventional cell.", "The remaining notes are on the crystal's structure and ground state.", "r²SCAN puts Cu's and Ag's filled d levels too high, so such a compound's gap is typically 0.6 to 1.1 eV too narrow, and can close."], "values": {"conductivity_W_per_m_K": 4.7, "conductivity_by_axis_W_per_m_K": {"a": 5.4, "b": 5.4, "c": 3.1}, "isotopically_pure_conductivity_W_per_m_K": 4.7, "conductivity_in_100_nm_grains_W_per_m_K": 2.6, "conductivity_by_axis_within_one_100_nm_grain_W_per_m_K": {"a": 3.2, "b": 3.2, "c": 1.5}, "frequency_below_which_heat_is_carried_in_100_nm_grains_cm-1": {"50%": 69, "90%": 123}, "percent_of_heat_by_the_lowest_three_branches_in_100_nm_grains": 48, "lattice_thermal_diffusivity_mm2_per_s": 2.4, "isochoric_heat_capacity_MJ_per_m3_K": 1.92, "heat_carriers": {"median_free_path_nm": 71, "median_speed_km_per_s": 2.5, "median_lifetime_ps": 20, "percent_of_heat_capacity_that_carries_half_the_heat": 0.43}, "frequency_below_which_heat_is_carried_cm-1": {"50%": 39, "90%": 107}, "percent_of_heat_by_frequency_cm-1": {"0 to 20": 14, "20 to 40": 37, "40 to 60": 14, "60 to 80": 11, "80 to 100": 11, "100 to 120": 7, "120 to 140": 3, "over 140": 4}, "percent_of_heat_by_branch": {"1": 29, "2": 23, "3": 17, "4": 6, "5": 7, "6": 4, "7 to 24": 14}, "modes_that_carry_the_most_heat": [{"branch": 1, "at": "q = (1/17, 0, 0)", "equivalent_wavevectors": 4, "frequency_cm-1": 12, "speed_km_per_s": 2.3, "lifetime_ps": 570, "percent_of_heat": 8.0}, {"branch": 3, "at": "q = (1/17, 0, 0)", "equivalent_wavevectors": 4, "frequency_cm-1": 27, "speed_km_per_s": 5.1, "lifetime_ps": 65, "percent_of_heat": 4.4}, {"branch": 1, "at": "q = (1/17, 0, 1/5)", "equivalent_wavevectors": 8, "frequency_cm-1": 20, "speed_km_per_s": 2.5, "lifetime_ps": 120, "percent_of_heat": 3.8}, {"branch": 2, "at": "q = (1/17, 0, 0)", "equivalent_wavevectors": 4, "frequency_cm-1": 17, "speed_km_per_s": 3.3, "lifetime_ps": 100, "percent_of_heat": 2.9}, {"branch": 1, "at": "q = (1/17, 1/17, 1/5)", "equivalent_wavevectors": 8, "frequency_cm-1": 21, "speed_km_per_s": 2.2, "lifetime_ps": 130, "percent_of_heat": 2.9}, {"branch": 2, "at": "q = (1/17, 0, 1/5)", "equivalent_wavevectors": 8, "frequency_cm-1": 22, "speed_km_per_s": 2.8, "lifetime_ps": 72, "percent_of_heat": 2.7}, {"branch": 3, "at": "q = (1/17, 0, 1/5)", "equivalent_wavevectors": 8, "frequency_cm-1": 42, "speed_km_per_s": 5.2, "lifetime_ps": 20, "percent_of_heat": 2.6}, {"branch": 1, "at": "q = (1/17, 1/17, 0)", "equivalent_wavevectors": 4, "frequency_cm-1": 21, "speed_km_per_s": 3.1, "lifetime_ps": 120, "percent_of_heat": 2.6}], "heat_capacity_weighted_anharmonic_linewidth_percent_of_frequency": 3.2, "cubic_forces_at_classical_thermal_displacements_percent_of_harmonic": 25, "four_phonon_percent_of_heat_carrying_phonons_scattering": 22, "tunnelling_percent_of_conductivity": 3}, "structure": {"cell": {"a": 3.884, "c": 11.143}, "sites": [["Cu", "1a", 0, 0, 0], ["Ga", "1d", 0, 0, 0.5], ["Ga", "2f", 0.5, 0.5, 0.2578], ["P", "2g", 0, 0.5, 0.3783], ["Se", "2g", 0, 0.5, 0.8745]], "relaxed_in": "r²SCAN", "starting_structure": "a calculated one, made by putting other elements into a structure from the Materials Project or the Crystallography Open Database and relaxing it with the learned potential PET-OMat"}, "ground_state": {"method": "r²SCAN", "program": "dft", "energy_above_hull_meV_per_atom": 8, "magnetic_order": "none"}, "notes_on_the_results": {"notes": ["The conductivity would be 30% higher without four-phonon scattering, and 1% lower in the relaxation-time approximation.", "Our own correction for the longest sound waves, which phono3py's mesh samples poorly, gives 15% of the conductivity.", "Tunnelling isn't calculated again for the mean values without four-phonon scattering, with one isotope of each element and in grains, but is held at 0.15 W/(m K).", "By the fitted force constants, the lowest optical mode at Γ is 60 cm⁻¹, moving the atoms mostly perpendicular to c, with 42% of its kinetic energy on Cu, 35% on Se and 19% on Ga (12% on Ga2); and the lowest mode of the waves that double the cell, at Z, is 42 cm⁻¹, moving the atoms mostly perpendicular to c, with 49% of its kinetic energy on Ga (31% on Ga2 and 18% on Ga1), 21% on Se, 16% on P and 14% on Cu.", "A separate calculation of its harmonic spectrum, by frozen waves, found no imaginary mode at its own wavevectors."]}, "run_times": {"this_property": ["Drawing of randomly displaced supercells: 1 s on 4 vCPUs (Intel Xeon).", "r²SCAN single point, 98 runs: from 15 s (24 atoms, 12 k-points) to 41 s (40 atoms, 2×2×2 k-mesh) on 4 vCPUs (AMD EPYC), summing to 50 min.", "r²SCAN single point, 46 runs: from 10 s (40 atoms, 10 k-points) to 34 s (40 atoms, 12 k-points) on 16 vCPUs (AMD EPYC), summing to 11 min.", "r²SCAN DFPT permittivity and Born charges with their ground state (8 atoms, 128 k-points, further k-points of its own for the field's response): 33 s on 16 vCPUs (AMD EPYC).", "phono3py and FourPhonon, phonon Boltzmann transport with three-phonon scattering and randomly sampled four-phonon processes, after a fit of force constants to given forces (8 atoms, 1,445 three-phonon q-points): 3.6 min on 16 vCPUs (AMD EPYC).", "Together these used 7.5 vCPU-hours."]}}